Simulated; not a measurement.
{"formula": "Mg2In2S5", "space_group": "P-3m1", "property": "spin–orbit splittings at the band edges", "method": {"name": "r²SCAN with spin–orbit coupling", "program": "dft", "known_error": "In our tests on 11 semiconductors with no atom heavier than tellurium, r²SCAN's split-off energies were typically 5% under the measured ones (in Carrier and Wei, arXiv:cond-mat/0403409), while its gaps are usually too narrow, and its spin splittings have had only one test against measurement (Sakano et al., arXiv:1205.3005)."}, "notes": ["The bands, and so the gap, were made self-consistent with spin–orbit coupling, with no atom moved.", "The crystal has an inversion, which with time reversal keeps every level twofold, so no band's spins are split.", "The remaining notes are on the crystal's structure and ground state.", "The gap in r²SCAN+rVV10 is typically 20 to 30% too narrow, by our tests."], "values": {"r²SCAN_gap_without_the_coupling_eV": 1.67, "r²SCAN_gap_with_the_coupling_eV": 1.65, "valence_top_at": "Γ", "conduction_bottom_at": "Γ", "valence_spin_splitting_meV": 0, "valence_spin_splitting_coefficient_α_eV_Å": 0, "conduction_spin_splitting_meV": 0, "conduction_spin_splitting_coefficient_α_eV_Å": 0}, "structure": {"cell": {"a": 3.844, "c": 15.646}, "sites": [["Mg", "2d", "1/3", "2/3", 0.0952], ["In", "2d", "1/3", "2/3", 0.6711], ["S", "1a", 0, 0, 0], ["S", "2d", "1/3", "2/3", 0.4025], ["S", "2d", "1/3", "2/3", 0.8229]], "relaxed_in": "r²SCAN+rVV10", "starting_structure": "a calculated one, made by putting other elements into a structure from the Materials Project or the Crystallography Open Database and relaxing it with the learned potential PET-OMat"}, "ground_state": {"method": "r²SCAN+rVV10", "program": "dft", "energy_above_hull_meV_per_atom": 41, "magnetic_order": "none"}, "notes_on_the_results": {"notes": ["Without the coupling, neither edge is a threefold level that lies clear of the other bands, so no split-off energy is given."]}, "run_times": {"this_property": ["r²SCAN single point, 2 runs (9 atoms): 7 s (72 k-points) and 9 s (225 k-points) on 4 vCPUs (AMD EPYC).", "r²SCAN single point with band energies, 2 runs (9 atoms, 72 k-points): 8 s (bands at 38 k-points) and 8 s (bands at 3 k-points) on 4 vCPUs (AMD EPYC).", "r²SCAN+SOC single point with band energies (9 atoms, 72 k-points, with a search for the band edges over many further k-points): 6 s on 16 vCPUs (AMD EPYC).", "Together these used 3.7 vCPU-minutes."]}}